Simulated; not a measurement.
{"formula": "La2ZnMnO6", "space_group": "P2_1/c", "property": "effective masses", "method": {"name": "r²SCAN+U without spin–orbit coupling or phonons, as the bare bands' conductivity masses, averaged over each edge's carriers at 300 K", "program": "The DFT code and BoltzTraP2 26.3.1", "known_error": "We have no test on magnets, whose masses depend strongly on the functional and the U."}, "notes": ["A carrier's mass is the harmonic mean over directions.", "The distance to the next band is the least at one k-point, among the states within 0.1 eV of the edge.", "The moments are held in their order, which a real crystal may have lost at 300 K. Another order, even of nearly the same energy, can halve or double a heavy mass.", "These masses can depend strongly on the U, and with the same U two codes differed by a quarter in one of our tests. Real carriers in such a crystal may hop as small polarons, which are left out.", "The remaining notes are on the crystal's structure and ground state.", "In our tests on oxides, the gap in r²SCAN with a U missed measured ones by 0.5 eV on average, and was about as often too wide as too narrow.", "r²SCAN+U can choose the wrong magnetic order, or give one to a crystal that really has none."], "structure": {"cell": {"a": 5.529, "b": 5.511, "c": 9.534, "beta": 125.23}, "sites": [["La", "4e", 0.2557, 0.0271, 0.7499], ["Zn", "2a", 0, 0, 0], ["Mn", "2d", 0.5, 0, 0.5], ["O", "4e", 0.1892, 0.0113, 0.2607], ["O", "4e", 0.2712, 0.7121, 0.038], ["O", "4e", 0.3288, 0.2305, 0.0388]], "relaxed_in": "r²SCAN+U (U = 1.7 eV on Mn)", "starting_structure": "a guess, made by putting other elements into another crystal's structure, and relaxing or resizing it with learned potentials"}, "values": {"electron_mass_mₑ": 2.2, "electron_masses_by_direction_mₑ": {"along a": 1.6, "normal to the ab plane": 1.9, "along b": 4.4}, "electron_density_of_states_mass_mₑ": 3.3, "effective_density_of_conduction_states_at_300_K_per_cm3": 1.5e+20, "distance_to_the_next_conduction_band_of_its_spin_eV": 0.0, "hole_mass_mₑ": 1.6, "hole_masses_by_direction_mₑ": {"along b": 1.2, "at 14° from a": 1.8, "at 14° from the normal to the ab plane": 2.2}, "hole_density_of_states_mass_mₑ": 1.7, "effective_density_of_valence_states_at_300_K_per_cm3": 5.7e+19, "distance_to_the_next_valence_band_of_its_spin_eV": 0.0}, "ground_state": {"method": "r²SCAN+U", "program": "dft", "energy_above_hull_meV_per_atom": 0, "magnetic_order": "antiferromagnetic"}, "notes_on_the_results": {"notes": ["The magnetic cell is twice as large as the crystal's primitive cell. That folds the bands, so the next band can be the same one, brought from another wavevector."]}, "run_times": {"this_property": ["r²SCAN+U single point with band energies, 8 runs (40 atoms, 96 k-points, spin-polarised): from 69 s (bands at 38 k-points) to 4.6 min (bands at 258 k-points) on 16 vCPUs (AMD EPYC), summing to 26 min.", "BoltzTraP2, band interpolation and Boltzmann transport (40 atoms, 24 bands, 604 irreducible k-points): 20 s on 4 vCPUs (Intel Xeon).", "Together these used 6.9 vCPU-hours."]}}